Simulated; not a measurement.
{"formula": "Sr2FeTaO6", "space_group": "P2_1/c", "property": "a calculation that gave no result", "of": {"calculation": "a search for hops corrected by DFT", "settings": {"ion": "Sr", "by": "interstitial", "directions": 1}}, "method": {"name": "a search for hops corrected by DFT, for the crystal as relaxed in r²SCAN+U (U = 2.5 eV on Fe)", "program": "UPET 0.3.1, and the DFT code"}, "notes": ["The remaining notes are on the crystal's structure and ground state.", "In our tests on oxides, the gap in r²SCAN with a U missed measured ones by 0.5 eV on average, and was about as often too wide as too narrow.", "r²SCAN+U can choose the wrong magnetic order, or give one to a crystal that really has none."], "structure": {"cell": {"a": 5.634, "b": 5.613, "c": 9.724, "beta": 125.41}, "sites": [["Sr", "4e", 0.2473, 0.0087, 0.7497], ["Fe", "2a", 0, 0, 0], ["Ta", "2d", 0.5, 0, 0.5], ["O", "4e", 0.2141, 0.2343, 0.4748], ["O", "4e", 0.2408, 0.7386, 0.4746], ["O", "4e", 0.3012, 0.0034, 0.2525]], "relaxed_in": "r²SCAN+U (U = 2.5 eV on Fe)", "starting_structure": "a calculated one from the Materials Project"}, "ground_state": {"method": "r²SCAN+U", "program": "dft", "energy_above_hull_meV_per_atom": 0, "magnetic_order": "antiferromagnetic"}, "notes_on_the_results": {"notes": ["No barrier is given for interstitial Sr, since DFT didn't settle the saddle in 10 steps from the learned potential's structure. The search ran in the learned potential PET-OMat, in a supercell of 80 atoms that repeats every 11.2 Å, with the crystal's lattice held. The interstitial is made by adding Sr²⁺, against a uniform background charge. As the potential relaxes it in this supercell, without DFT, the interstitial can rest in several forms. Form A is a pair of Sr atoms 2.49 Å apart that share one Sr site. Form B, which is as low, is a pair of Sr atoms 2.56 Å apart that share one Sr site. Form C, which is 0.02 eV higher, is a pair of Sr atoms 2.52 Å apart that share one Sr site. In r²SCAN+U, form C is the lowest, and form B is 0.01 eV higher and form A is 0.01 eV higher. Energies are counted from the interstitial's lowest form, and the potential's values, in the same supercell, are in brackets. Those values, all of the potential's other figures below and the lengths of the hops come from structures that the potential relaxed and DFT didn't. The interstitial's hops calculated in r²SCAN+U are one from form C to form C, in which 3 atoms move together, by 1.42, 1.24 and 1.24 Å, with its saddle at 1.30 eV (0.98); one from form C to form A, in which 3 atoms move together, by 2.92, 1.26 and 1.24 Å, at 1.30 eV (0.98); one from form A to form B, in which 3 atoms move together, by 1.43, 1.23 and 1.23 Å, at 1.43 eV (1.05); one from form A to form B, in which 3 atoms move together, by 1.49, 1.33 and 1.26 Å, at 1.43 eV (1.05); one from form C to form A, in which 3 atoms move together, by 2.98, 1.26 and 1.24 Å, at 1.43 eV (1.05); one from form C to form A, in which the interstitial only turns in place, 2 atoms moving by 1.74 and 1.70 Å, at 1.51 eV (1.12); one from form B to form B, in which 3 atoms move, but not in step, by 3.02, 1.23 and 1.23 Å, at 1.51 eV (1.09); one from form C to form A, in which 3 atoms move, but not in step, by 2.96, 1.28 and 1.26 Å, at 1.55 eV (1.12). DFT's steps broke off before they had settled the saddle at 1.51 eV, so that energy is only the last step's, and is no result. The potential's own energies, on structures that it relaxed and DFT didn't, give 1.05 eV in this supercell. Taken as they stand, DFT's give a path along ⟨110⟩ at 1.43 eV. That figure comes from a run that broke down, so it is no result. The potential's own figures are also in doubt, since the interstitial's forms shift against each other by 0.28 eV between supercells of 80 and 320 atoms. Within one search, any second potential only recalculates the energies, with no atom moved, and its figures aren't given here."]}, "run_times": {"this_calculation": ["The learned potential PET-OMat, relaxations and nudged elastic bands for an interstitial's hops, then single points of the smaller cell in MACE-MPA-0 (81 atoms, at least 14 paths, minima and saddles relaxed again with 321 atoms): 27 min on 16 vCPUs (AMD EPYC).", "The learned potential PET-OMat, finite-difference Hessian to precondition DFT's steps, 11 runs (81 atoms): 39 to 49 s each on 4 vCPUs (Intel Xeon), summing to 8.3 min.", "r²SCAN+U single point, 65 runs (81 atoms, 1 k-point, spin-polarised, charged cell): 29 to 73 s each on 4 vCPUs (AMD EPYC), summing to 54 min.", "Together these used 11 vCPU-hours."]}}